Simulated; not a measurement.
{"material": "Rh(001) on C(001) (diamond structure)", "family": "metal films on covalent crystals", "design": {"metal": "Rh(001)", "substrate": "diamond(001)"}, "interface": "Rh(001) on C(001) (diamond structure)", "metal_structure": "fcc", "model": "A clean film on a clean face, at 0 K. It is strained to a common cell with at least six of its atoms to a layer, and never to a smaller one or a multiple of that, even where the two lattices match, so it usually meets the face at many different sites. The work of adhesion is the work to part them, or twice the metal's surface energy if that is less. The contact angle follows from it by the Young–Dupré equation.", "method": "r²SCAN+rVV10 with PAW at 450 eV, in the DFT code. The learned potential PET-MAD searched for the face's reconstruction and the film's placing, and DFT relaxed the lowest that it found, with the ceramic's lower half held and the film's outer layers rigid. There is no dipole correction. Each material's crystal and surface energy, and an insulator's band edges, were calculated once beforehand, and aren't among this design's timed runs.", "check_against_measurements": {"summary": "This method failed its check. The work of adhesion was compared with published wetting, mostly read at second hand. Nearly all is of liquid drops, whose works were divided by 0.78, the median ratio of the liquids' measured tensions to the calculated surface energies. On 27 pairs, changes were 0.65 J/m² off, where 0.45 was allowed and predicting none gives 0.61, and the values were 0.7 J/m² too high on average, perhaps because the measured faces were oxidised. Changes of metal on one crystal were 0.44 off, against 0.70, and changes of crystal 0.92, against 0.36. The angle was not scored, and the height and the barrier are unchecked. Only six of the listed crystals were compared, and no film of Sb, Bi or a compound.", "properties": {}}, "known_limit": "The work to part is the strained film's, while the metal's surface energy is the unstrained one. The contact angle, the cap on the work of adhesion and any interface energy therefore mix the two, and may be biased where the strain changes the film's area by over 5%, as it does in this cell. The size of that bias wasn't calculated.", "work_of_adhesion_J_per_m2": 4.24, "work_to_part_J_per_m2": 4.24, "work_to_part_before_sides_relax_J_per_m2": 5.63, "work_to_part_by_PET_MAD_J_per_m2": 3.22, "given_back_as_sides_relax_J_per_m2": {"film": 0.27, "ceramic": 1.12}, "contact_angle_degrees": 68, "metal_surface_energy_J_per_m2": 3.08, "ceramic_surface_energy_mean_of_both_faces_J_per_m2": 5.57, "first_layer_above_highest_ceramic_atom_angstrom": 1.81, "first_layer_to_nearest_ceramic_atom": {"Rh–C": {"least_angstrom": 2.02, "mean_angstrom": 2.08, "film_atoms": 8, "film_atoms_near_the_least": 8, "near_means_within_angstrom": 0.35}}, "in_the_top_angstrom_of_a_cell_of_the_bare_face": "4 C", "area_angstrom2": 63.3, "film_principal_strains": [0.0501, 0.0501], "angle_as_laid_between_film_shortest_in_plane_bond_and_face_shortest_repeat_degrees": 26.6, "k_mesh": [5, 2, 1], "electron_barrier_with_HSE06_edges_eV": 4.37, "ceramic_HSE06_gap_on_its_mesh_eV": 5.34, "barrier_range_over_the_middle_atoms_eV": 0.4, "barrier_definition": "The bulk's HSE06 conduction edge, lined up on the electrostatic potential at the slab's middle atoms, less the slab's r²SCAN+rVV10 Fermi level. The range is the span of those atoms' line-ups. That span is between single sites of a thin, relaxed slab, and isn't the mean's error. In 173 test designs the innermost atoms alone moved the mean by at most about 0.25 eV.", "bulk_HSE06_and_r2SCAN_edges_seconds_on_16_CPUs": 7, "structure_relaxed_by_PET_MAD": {"cell_angstrom": [[5.032, 2.516, 0.0], [-5.032, 10.064, 0.0], [0.0, 0.0, 26.123]], "elements": ["C", "C", "C", "C", "C", "C", "C", "C", "C", "C", "C", "C", "C", "C", "C", "C", "C", "C", "C", "C", "C", "C", "C", "C", "C", "C", "C", "C", "C", "C", "C", "C", "C", "C", "C", "C", "C", "C", "C", "C", "C", "C", "C", "C", "C", "C", "C", "C", "C", "C", "C", "C", "C", "C", "C", "C", "C", "C", "C", "C", "C", "C", "C", "C", "C", "C", "C", "C", "C", "C", "C", "C", "C", "C", "C", "C", "C", "C", "C", "C", "C", "C", "C", "C", "C", "C", "C", "C", "C", "C", "C", "C", "C", "C", "C", "C", "C", "C", "C", "C", "Rh", "Rh", "Rh", "Rh", "Rh", "Rh", "Rh", "Rh", "Rh", "Rh", "Rh", "Rh", "Rh", "Rh", "Rh", "Rh", "Rh", "Rh", "Rh", "Rh", "Rh", "Rh", "Rh", "Rh", "Rh", "Rh", "Rh", "Rh", "Rh", "Rh", "Rh", "Rh"], "positions_angstrom": [[0.687, 1.26, 5.5], [0.687, 3.776, 5.5], [0.687, 6.292, 5.5], [0.687, 8.807, 5.5], [-4.344, 8.807, 5.5], [-0.688, 11.323, 5.5], [4.344, 3.776, 5.5], [-0.688, 3.776, 5.5], [-0.688, 6.292, 5.5], [-0.688, 8.808, 5.5], [-3.866, 10.065, 6.179], [1.165, 2.517, 6.179], [1.165, 5.033, 6.179], [1.165, 7.549, 6.179], [1.165, 10.065, 6.179], [-1.166, 10.065, 6.179], [3.866, 2.518, 6.179], [-1.166, 2.518, 6.179], [-1.166, 5.034, 6.179], [-1.166, 7.549, 6.179], [-0.0, 0.001, 7.237], [-0.0, 2.517, 7.237], [-0.0, 5.033, 7.237], [-0.0, 7.549, 7.237], [-0.0, 10.065, 7.237], [-2.516, 10.065, 6.983], [2.516, 2.517, 6.983], [2.516, 5.033, 6.983], [-2.516, 5.033, 6.983], [-2.516, 7.549, 6.983], [2.516, 1.259, 7.928], [2.516, 3.775, 7.928], [2.516, 6.291, 7.928], [-2.516, 6.291, 7.928], [-2.516, 8.806, 7.928], [-0.0, 1.259, 8.072], [-0.0, 3.775, 8.072], [-0.0, 6.291, 8.072], [-0.0, 8.807, 8.072], [-0.0, 11.323, 8.072], [1.258, 1.258, 8.896], [1.258, 3.774, 8.896], [1.258, 6.29, 8.896], [1.258, 8.806, 8.896], [-3.774, 8.806, 8.896], [-1.258, 11.322, 8.896], [3.774, 3.774, 8.896], [-1.258, 3.774, 8.896], [-1.258, 6.29, 8.896], [-1.258, 8.806, 8.896], [-3.75, 10.063, 9.78], [1.283, 2.516, 9.785], [1.28, 5.034, 9.786], [1.278, 7.546, 9.788], [-3.752, 7.549, 9.785], [-1.283, 10.065, 9.78], [3.751, 2.515, 9.784], [-1.279, 2.517, 9.788], [-1.282, 5.03, 9.786], [-1.284, 7.548, 9.785], [0.002, -0.003, 10.614], [0.007, 2.515, 10.624], [-0.001, 5.032, 10.624], [-0.009, 7.55, 10.624], [-0.005, 10.068, 10.614], [-2.517, 10.064, 10.724], [2.515, 2.515, 10.734], [2.514, 5.035, 10.735], [-2.515, 5.029, 10.734], [-2.517, 7.548, 10.734], [2.517, 1.245, 11.657], [2.519, 3.782, 11.658], [2.515, 6.29, 11.671], [-2.522, 6.282, 11.658], [-2.519, 8.819, 11.657], [-0.001, 11.322, 11.465], [0.01, 1.245, 11.461], [0.008, 3.776, 11.474], [-0.01, 6.29, 11.474], [-0.012, 8.82, 11.461], [1.179, 1.238, 12.478], [1.185, 3.782, 12.492], [1.159, 6.298, 12.485], [1.163, 8.808, 12.452], [-3.866, 8.804, 12.465], [-1.17, 11.324, 12.464], [3.865, 3.772, 12.453], [-1.163, 3.767, 12.486], [-1.189, 6.282, 12.492], [-1.183, 8.825, 12.478], [-4.26, 10.042, 13.285], [0.815, 2.5, 13.24], [0.793, 5.047, 13.278], [0.734, 7.568, 13.228], [0.859, 10.056, 13.263], [-0.777, 10.084, 13.285], [4.167, 2.523, 13.264], [-0.739, 2.496, 13.228], [-0.796, 5.016, 13.279], [-0.822, 7.564, 13.24], [-0.044, 14.646, 15.13], [1.22, 12.128, 15.214], [2.212, 9.648, 14.896], [-1.254, 17.134, 15.22], [2.826, 15.515, 14.9], [3.818, 13.035, 15.216], [5.086, 10.514, 15.13], [1.26, 18.09, 15.215], [0.678, 16.34, 16.976], [1.919, 13.912, 16.924], [3.119, 11.249, 16.926], [4.359, 8.82, 16.976], [-1.888, 15.083, 16.946], [-0.651, 12.635, 16.951], [0.653, 10.012, 16.95], [1.888, 7.562, 16.946], [0.002, 14.467, 18.729], [1.26, 11.951, 18.729], [2.518, 9.435, 18.729], [-1.256, 16.983, 18.729], [2.518, 15.725, 18.729], [3.776, 13.209, 18.729], [5.034, 10.693, 18.729], [1.26, 18.241, 18.729], [0.631, 16.354, 20.623], [1.889, 13.838, 20.623], [3.147, 11.322, 20.623], [4.405, 8.806, 20.623], [-1.885, 15.096, 20.623], [-0.627, 12.58, 20.623], [0.631, 10.064, 20.623], [1.889, 7.548, 20.623]]}, "structure_relaxed_by_DFT": {"cell_angstrom": [[5.032, 2.516, 0.0], [-5.032, 10.064, 0.0], [0.0, 0.0, 26.123]], "elements": ["C", "C", "C", "C", "C", "C", "C", "C", "C", "C", "C", "C", "C", "C", "C", "C", "C", "C", "C", "C", "C", "C", "C", "C", "C", "C", "C", "C", "C", "C", "C", "C", "C", "C", "C", "C", "C", "C", "C", "C", "C", "C", "C", "C", "C", "C", "C", "C", "C", "C", "C", "C", "C", "C", "C", "C", "C", "C", "C", "C", "C", "C", "C", "C", "C", "C", "C", "C", "C", "C", "C", "C", "C", "C", "C", "C", "C", "C", "C", "C", "C", "C", "C", "C", "C", "C", "C", "C", "C", "C", "C", "C", "C", "C", "C", "C", "C", "C", "C", "C", "Rh", "Rh", "Rh", "Rh", "Rh", "Rh", "Rh", "Rh", "Rh", "Rh", "Rh", "Rh", "Rh", "Rh", "Rh", "Rh", "Rh", "Rh", "Rh", "Rh", "Rh", "Rh", "Rh", "Rh", "Rh", "Rh", "Rh", "Rh", "Rh", "Rh", "Rh", "Rh"], "positions_angstrom": [[0.687, 1.26, 5.5], [0.687, 3.776, 5.5], [0.687, 6.292, 5.5], [0.687, 8.807, 5.5], [-4.344, 8.807, 5.5], [-0.688, 11.323, 5.5], [4.344, 3.776, 5.5], [-0.688, 3.776, 5.5], [-0.688, 6.292, 5.5], [-0.688, 8.808, 5.5], [-3.866, 10.065, 6.179], [1.165, 2.517, 6.179], [1.165, 5.033, 6.179], [1.165, 7.549, 6.179], [1.165, 10.065, 6.179], [-1.166, 10.065, 6.179], [3.866, 2.518, 6.179], [-1.166, 2.518, 6.179], [-1.166, 5.034, 6.179], [-1.166, 7.549, 6.179], [-0.0, 0.001, 7.237], [-0.0, 2.517, 7.237], [-0.0, 5.033, 7.237], [-0.0, 7.549, 7.237], [-0.0, 10.065, 7.237], [-2.516, 10.065, 6.983], [2.516, 2.517, 6.983], [2.516, 5.033, 6.983], [-2.516, 5.033, 6.983], [-2.516, 7.549, 6.983], [2.516, 1.259, 7.928], [2.516, 3.775, 7.928], [2.516, 6.291, 7.928], [-2.516, 6.291, 7.928], [-2.516, 8.806, 7.928], [-0.0, 1.259, 8.072], [-0.0, 3.775, 8.072], [-0.0, 6.291, 8.072], [-0.0, 8.807, 8.072], [-0.0, 11.323, 8.072], [1.258, 1.258, 8.896], [1.258, 3.774, 8.896], [1.258, 6.29, 8.896], [1.258, 8.806, 8.896], [-3.774, 8.806, 8.896], [-1.258, 11.322, 8.896], [3.774, 3.774, 8.896], [-1.258, 3.774, 8.896], [-1.258, 6.29, 8.896], [-1.258, 8.806, 8.896], [-3.749, 10.063, 9.781], [1.284, 2.516, 9.785], [1.282, 5.034, 9.784], [1.28, 7.547, 9.787], [-3.75, 7.549, 9.785], [-1.283, 10.065, 9.781], [3.75, 2.515, 9.785], [-1.28, 2.517, 9.787], [-1.282, 5.031, 9.784], [-1.284, 7.548, 9.785], [0.002, -0.004, 10.615], [0.006, 2.514, 10.622], [-0.0, 5.032, 10.62], [-0.007, 7.55, 10.623], [-0.003, 10.068, 10.615], [-2.516, 10.064, 10.728], [2.516, 2.515, 10.737], [2.514, 5.035, 10.736], [-2.515, 5.029, 10.736], [-2.516, 7.549, 10.737], [2.517, 1.246, 11.662], [2.52, 3.783, 11.661], [2.515, 6.29, 11.673], [-2.521, 6.281, 11.661], [-2.518, 8.819, 11.662], [-0.0, 11.322, 11.465], [0.01, 1.246, 11.462], [0.009, 3.775, 11.469], [-0.01, 6.29, 11.469], [-0.011, 8.818, 11.463], [1.181, 1.238, 12.476], [1.189, 3.783, 12.488], [1.165, 6.294, 12.481], [1.17, 8.805, 12.457], [-3.857, 8.806, 12.466], [-1.175, 11.322, 12.466], [3.861, 3.775, 12.457], [-1.166, 3.771, 12.48], [-1.19, 6.282, 12.488], [-1.182, 8.827, 12.477], [-4.255, 10.047, 13.283], [0.816, 2.498, 13.242], [0.792, 5.044, 13.267], [0.73, 7.562, 13.242], [0.867, 10.058, 13.271], [-0.777, 10.082, 13.283], [4.166, 2.522, 13.27], [-0.731, 2.502, 13.24], [-0.793, 5.02, 13.266], [-0.82, 7.566, 13.245], [-0.009, 14.587, 15.13], [1.239, 12.095, 15.192], [2.243, 9.6, 14.891], [-1.252, 17.084, 15.173], [2.797, 15.564, 14.897], [3.794, 13.067, 15.192], [5.053, 10.581, 15.132], [1.255, 18.14, 15.173], [0.664, 16.349, 16.916], [1.933, 13.894, 16.899], [3.101, 11.269, 16.899], [4.372, 8.814, 16.914], [-1.9, 15.073, 16.905], [-0.645, 12.629, 16.915], [0.65, 10.014, 16.911], [1.905, 7.572, 16.906], [0.002, 14.468, 18.698], [1.26, 11.952, 18.698], [2.518, 9.436, 18.698], [-1.256, 16.984, 18.698], [2.518, 15.726, 18.698], [3.776, 13.21, 18.698], [5.034, 10.694, 18.698], [1.26, 18.242, 18.698], [0.631, 16.355, 20.592], [1.889, 13.839, 20.592], [3.147, 11.323, 20.592], [4.405, 8.807, 20.592], [-1.885, 15.097, 20.592], [-0.627, 12.581, 20.592], [0.631, 10.065, 20.592], [1.889, 7.549, 20.592]]}, "run_times": ["search of a film's placings with PET-MAD (132 atoms): 84 s on 16 vCPUs (AMD EPYC).", "r²SCAN+rVV10 relaxation of a slab, 5 runs (32 to 132 atoms): 53 to 380 s each on 16 vCPUs (Intel Xeon).", "r²SCAN+rVV10 levels of a slab (132 atoms): 144 s on 16 vCPUs (Intel Xeon)."]}